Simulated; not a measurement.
{"formula": "Cs3ScU2Se6", "space_group": "C2/m", "property": "Bader charges", "method": {"name": "r²SCAN+rVV10, with Bader's analysis of the density", "program": "our DFT code", "known_error": "In our tests on over 100 crystals, our DFT code's and VASP's mean charges of an element differed by 0.01 e in the median, and by about 0.3 e at most, in perchlorates, where our DFT code's match a calculation with all the electrons."}, "notes": ["A Bader charge is not an oxidation state: in a salt it's usually smaller, and in an alloy it also counts how the atoms share the space.", "Our own script averages the atoms' charges, and gives any maximum of the density on a bond between two like atoms of a non-metal or metalloid to those atoms.", "Electrons between the atoms, as in an electride, count as an atom's unless the density has a maximum there.", "The values leave out spin–orbit coupling.", "The remaining notes are on the crystal's structure and ground state.", "A partly filled 5f shell has several states in r²SCAN, and a calculation can end in one that is up to 0.1 eV per atom above the lowest, with another gap and another ranking of the magnetic orders.", "The ground state's moments on uranium are the spins alone, without the orbital moments that spin–orbit coupling brings. The real moments on uranium, and their order, may be quite different, or they may vanish.", "r²SCAN puts the filled 5f levels of uranium too high and the empty ones too low, which can close a gap, and then makes its magnetic order unreliable.", "r²SCAN+rVV10 can give a metal moments that are too large, or that the real one lacks, and can choose the wrong order."], "caution": "The crystal's structure or ground state is in some doubt; see the notes after the results.", "values": {"mean_charges_e": {"Cs": 0.76, "Sc": 1.8, "U": 1.85, "Se": -1.3}, "mean_basin_volumes_Å3": {"Cs": 37.0, "Sc": 11.5, "U": 22.9, "Se": 36.5}}, "structure": {"cell": {"a": 7.334, "b": 12.685, "c": 8.672, "beta": 106.37}, "sites": [["Cs", "2a", 0, 0, 0], ["Cs", "4g", 0, 0.3296, 0], ["Sc", "2d", 0, 0.5, 0.5], ["U", "4h", 0, 0.1661, 0.5], ["Se", "4i", 0.2473, 0, 0.6881], ["Se", "8j", 0.2196, 0.3423, 0.6859]], "relaxed_in": "r²SCAN+rVV10", "starting_structure": "a calculated one from the Alexandria database"}, "ground_state": {"method": "r²SCAN+rVV10", "program": "our DFT code", "energy_above_hull_meV_per_atom": 11, "magnetic_order": "ferromagnetic", "kind_of_order_is_decided_in_this_method": false}, "notes_on_the_results": {"notes": ["The remaining notes are on the crystal's structure and ground state.", "The magnetic order is undecided, since an order that lay near or below parallel spins in rougher runs has no final run on this structure.", "The ground state's bands, in r²SCAN+rVV10, touch or overlap only slightly, and that functional can close a real gap."]}, "run_times": {"this_property": ["Our DFT code, r²SCAN+rVV10 single point with Bader charges, with its SCF unconverged (24 atoms, 120 k-points, spin-polarised): 46 min on 16 vCPUs (Intel Xeon).", "Our DFT code, r²SCAN+rVV10 single point with Bader charges (24 atoms, 120 k-points, spin-polarised): 29 min on 32 vCPUs (Intel Xeon).", "Together these used 28 vCPU-hours."]}}